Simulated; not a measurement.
{"formula": "CuScS2", "space_group": "C2/m", "property": "effective masses", "method": {"name": "r²SCAN without spin–orbit coupling or phonons, as the bare bands' conductivity masses, averaged over each edge's carriers at 300 K", "program": "The DFT code and BoltzTraP2 26.3.1"}, "notes": ["A carrier's mass is the harmonic mean over directions.", "The distance to the next band is the least at one k-point, among the states within 0.1 eV of the edge.", "Coordinates of k are in the reciprocal axes of the conventional cell.", "The remaining notes are on the crystal's structure and ground state.", "r²SCAN puts Cu's and Ag's filled d levels too high, so such a compound's gap is typically 0.6 to 1.1 eV too narrow, and can close."], "caution": "Some of these results are doubtful; see the notes after them.", "structure": {"cell": {"a": 12.903, "b": 3.701, "c": 6.491, "beta": 102.91}, "sites": [["Cu", "4i", 0.0454, 0, 0.1993], ["Sc", "4i", 0.2647, 0, 0.2538], ["S", "4i", 0.1316, 0, 0.8805], ["S", "4i", 0.3621, 0, 0.6422]], "relaxed_in": "r²SCAN", "starting_structure": "a calculated one from the Alexandria database"}, "values": {"electron_mass_mₑ": 1.0, "electron_masses_by_direction_mₑ": {"at 3° from c": 0.65, "along b": 0.84, "at 3° from the normal to the bc plane": 3.9}, "electron_density_of_states_mass_mₑ": 2.7, "effective_density_of_conduction_states_at_300_K_per_cm3": 1.1e+20, "conduction_bottom_at": "near k = (0.82, 0.47, −0.54)", "distance_to_the_next_conduction_band_eV": 0.15, "hole_mass_mₑ": 0.53, "hole_masses_by_direction_mₑ": {"along b": 0.27, "normal to the bc plane": 0.82, "along c": 1.3}, "hole_density_of_states_mass_mₑ": 0.64, "effective_density_of_valence_states_at_300_K_per_cm3": 1.3e+19, "valence_top_at": "Γ", "distance_to_the_next_valence_band_eV": 0.18}, "ground_state": {"method": "r²SCAN", "program": "dft", "energy_above_hull_meV_per_atom": 28, "magnetic_order": "none"}, "notes_on_the_results": {"notes": ["HSE06 puts the conduction bottom at zone-boundary point k = (0.5, 0.5, −0.5), so the electrons' masses may differ from these.", "The gap of these bands, 0.95 eV, is well under HSE06's with spin–orbit coupling, 1.74, so a light band's mass is probably too light.", "The remaining notes are on the crystal's structure and ground state.", "The crystal lies 28 meV per atom above another structure of this formula, a measured one (COD 1527295) in space group P3m1."], "on_the_method": {"known_error": "These bands' gap is far from HSE06's, which our tests don't cover, and a light band's mass can then be off by a factor of two or more."}}, "run_times": {"this_property": ["r²SCAN single point with band energies, 2 runs (8 atoms, 160 k-points): 14 s (bands at 1 k-point) and 16 s (bands at 113 k-points) on 4 vCPUs (Intel Xeon).", "r²SCAN single point with band energies, 4 runs (8 atoms, 160 k-points): from 7 s (bands at 284 k-points) to 8 s (bands at 320 k-points) on 16 vCPUs (AMD EPYC), summing to 30 s.", "BoltzTraP2, band interpolation and Boltzmann transport (8 atoms, 5 bands, 618 irreducible k-points): 12 s on 4 vCPUs (AMD EPYC).", "Together these used 11 vCPU-minutes."]}}